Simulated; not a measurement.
{"formula": "AcZn2VN4", "space_group": "I-42m", "property": "band gap", "method": {"name": "HSE06, without phonons or spin–orbit coupling, but for the values that name the coupling", "program": "dft", "known_error": "In our tests on 150 semiconductors to which it gave 1 to 4 eV, HSE06 missed the measured gap by 0.3 eV on average, and was up to about 1 eV too narrow in ionic ones."}, "notes": ["HSE06's band edges were sought on its k-mesh, at points where the ground state's bands lie at or near their edges, and where its own levels pointed to a narrower gap. So a place that symmetry doesn't fix is usually taken from those bands, and is only rough.", "The change that spin–orbit coupling makes to the gap is from HSE06 made self-consistent with it.", "Coordinates of k are in the reciprocal axes of the conventional cell."], "values": {"band_gap_eV": 2.38, "gap_type": "indirect", "valence_top_at": "zone-boundary point k = (0.5, 0.5, 0)", "conduction_bottom_at": "zone-boundary point k = (0, 0, 1)", "least_direct_gap_eV": 2.74, "least_direct_gap_at": "near k = (0.08, 0.07, 1)", "band_gap_with_spin_orbit_eV": 2.37, "least_direct_gap_with_spin_orbit_eV": 2.73}, "structure": {"cell": {"a": 5.37, "c": 7.349}, "sites": [["Zn", "4d", 0, 0.5, 0.25], ["Ac", "2a", 0, 0, 0], ["V", "2b", 0, 0, 0.5], ["N", "8i", 0.1922, 0.1922, 0.3526]], "relaxed_in": "r²SCAN", "starting_structure": "a calculated one from the Alexandria database"}, "ground_state": {"method": "r²SCAN", "program": "dft", "energy_above_hull_meV_per_atom": 0, "band_gap_eV": 1.44, "band_gap_with_spin_orbit_eV": 1.44, "magnetic_order": "none"}, "run_times": {"this_property": ["HSE06 single point with band energies, 2 runs (8 atoms): 12 s (45 k-points, bands at 3 k-points) and 25 s (5×5×5 k-mesh, bands at 7 k-points) on 16 vCPUs (Intel Xeon).", "HSE06+SOC single point with band energies (8 atoms, 45 k-points, bands at 3 k-points): 7.3 min on 32 vCPUs (Intel Xeon).", "Together these used 4.1 vCPU-hours."]}}